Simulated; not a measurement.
{"formula": "RbHgTlTe", "space_group": "F-43m", "property": "spin–orbit splittings at the band edges", "method": {"name": "r²SCAN with spin–orbit coupling", "program": "dft", "known_error": "In our tests on 11 semiconductors with no atom heavier than tellurium, r²SCAN's split-off energies were typically 5% under the measured ones (in Carrier and Wei, arXiv:cond-mat/0403409), while its gaps are usually too narrow, and its spin splittings have had only one test against measurement (Sakano et al., arXiv:1205.3005)."}, "notes": ["The bands, and so the gap, were made self-consistent with spin–orbit coupling, with no atom moved.", "The remaining notes are on the crystal's structure and ground state.", "The gap in r²SCAN+rVV10 is typically 20 to 30% too narrow, by our tests.", "With spin–orbit coupling a gap in r²SCAN+rVV10 is usually too narrow, so it needn't be nearer the real one than the gap without."], "structure": {"cell": {"a": 8.21}, "sites": [["Rb", "4a", 0, 0, 0], ["Hg", "4c", 0.25, 0.25, 0.25], ["Tl", "4b", 0.5, 0.5, 0.5], ["Te", "4d", 0.75, 0.75, 0.75]], "relaxed_in": "r²SCAN+rVV10", "starting_structure": "a calculated one from the Alexandria database"}, "values": {"r²SCAN_gap_without_the_coupling_eV": 1.55, "r²SCAN_gap_with_the_coupling_eV": 1.0, "valence_top_at": "W", "conduction_bottom_at": "W", "valence_spin_splitting_meV": 320, "conduction_spin_splitting_meV": 460}, "ground_state": {"method": "r²SCAN+rVV10", "program": "dft", "energy_above_hull_meV_per_atom": 51, "magnetic_order": "none"}, "notes_on_the_results": {"notes": ["Without the coupling, neither edge is a threefold level that lies clear of the other bands, so no split-off energy is given.", "Spins at the valence edge: the band's two branches lie 323 meV apart. The edge is a valley away from the k-points at which time reversal makes them meet, so it has no linear coefficient.", "Spins at the conduction edge: the band's two branches lie 461 meV apart. The edge is a valley away from the k-points at which time reversal makes them meet, so it has no linear coefficient."]}, "run_times": {"this_property": ["r²SCAN single point, 2 runs (4 atoms): 4 s (7×7×7 k-mesh) and 5 s (4×4×4 k-mesh) on 4 vCPUs (AMD EPYC).", "r²SCAN single point with band energies, 2 runs (4 atoms, 4×4×4 k-mesh): 3 s (bands at 15 k-points) and 9 s (bands at 33 k-points) on 4 vCPUs.", "r²SCAN+SOC single point with band energies (4 atoms, 4×4×4 k-mesh, with a search for the band edges over many further k-points): 8 s on 16 vCPUs (Intel Xeon).", "Together these used 3.5 vCPU-minutes."]}}